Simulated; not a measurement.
{"formula": "C24H20N2O10", "space_group": "P1", "property": "orbital make-up of the electronic states", "method": {"name": "r²SCAN+rVV10, with Löwdin's projections of the states", "program": "our DFT code", "known_error": "In our tests on 61 crystals, our DFT code and VASP agreed within 0.05 eV on a centre and 1 point on a share nine times in ten, but another choice of orbitals often changes a share by 10 to 60% of itself, and typically moves a centre by 0.1 eV, or by 0.3 for an early metal's d and 0.7 for a metal's p."}, "notes": ["Our DFT code projects the states on free atoms' orbitals, made orthogonal by Löwdin's method, and our own script averages over energy, so counts and shares are approximate.", "A shell's centre is the mean energy of the middle 80% of its filled states, over all its element's atoms, and its marks are the means around their 10% and 90% points. Its count includes its share of the bonds, so a formally empty shell has one too.", "Energies are from the valence-band top, and states are counted down to −12 eV. A shell may have gaps between its marks, so its centre is a mean and needn't be a level. Weight in a distant band can pull a mark far out, and the centre too.", "The shares of the highest filled and the lowest empty state are means over any states that are degenerate with them. Those within 0.3 eV can differ, since a flatter band nearby can outweigh that state.", "The rest of the states lies in shells that aren't named, such as most elements' outer s, or in no orbital, as between the atoms.", "The remaining notes are on the crystal's structure and ground state.", "In a crystal of molecules, the gap in r²SCAN+rVV10 was typically 35 to 45% narrower than by G₀W₀ in our tests."], "caution": "Some of these results are doubtful; see the notes after them.", "values": {"filled_shells": {"C 2p": {"electrons_per_atom": 2.6, "centre_eV": -5.04, "lower_mark_eV": -9.7, "upper_mark_eV": -1.2}, "H 1s": {"electrons_per_atom": 0.6, "centre_eV": -6.02, "lower_mark_eV": -10.2, "upper_mark_eV": -2.9}, "O 2p": {"electrons_per_atom": 4.7, "centre_eV": -3.26, "lower_mark_eV": -7.7, "upper_mark_eV": -0.6}, "N 2p": {"electrons_per_atom": 3.5, "centre_eV": -6.75, "lower_mark_eV": -11.0, "upper_mark_eV": -2.5}}, "shares_within_0.3_eV_of_the_valence_band_top_percent": {"O 2p": 65, "C 2p": 29, "H 1s": 1, "N 2p": 1, "the rest": 3}, "shares_within_0.3_eV_of_the_conduction_band_bottom_percent": {"C 2p": 72, "N 2p": 17, "O 2p": 8, "the rest": 3}, "shares_of_the_highest_filled_state_percent": {"O 2p": 78, "C 2p": 17, "H 1s": 2, "the rest": 4}, "shares_of_the_lowest_empty_state_percent": {"C 2p": 71, "N 2p": 17, "O 2p": 9, "the rest": 3}}, "structure": {"cell": {"a": 4.928, "b": 10.126, "c": 11.321, "alpha": 74.09, "beta": 82.23, "gamma": 78.07}, "sites": [["C", "1a", 0, 0, 0], ["C", "1a", 0.002, 0.5021, 0.704], ["C", "1a", 0.0319, 0.8394, 0.0497], ["C", "1a", 0.1136, 0.281, 0.3449], ["C", "1a", 0.1703, 0.0335, 0.3545], ["C", "1a", 0.1962, 0.4116, 0.2987], ["C", "1a", 0.1919, 0.0328, 0.8834], ["C", "1a", 0.2215, 0.747, 0.6329], ["C", "1a", 0.263, 0.1618, 0.3065], ["C", "1a", 0.333, 0.6341, 0.5828], ["C", "1a", 0.4259, 0.4228, 0.2154], ["C", "1a", 0.4991, 0.1776, 0.2214], ["C", "1a", 0.5474, 0.1429, 0.5661], ["C", "1a", 0.5495, 0.4764, 0.8785], ["C", "1a", 0.5789, 0.3054, 0.1771], ["C", "1a", 0.5829, 0.6328, 0.4886], ["C", "1a", 0.6517, 0.5988, 0.8462], ["C", "1a", 0.6704, 0.3657, 0.824], ["C", "1a", 0.8018, 0.1436, 0.4748], ["C", "1a", 0.8721, 0.8138, 0.1765], ["C", "1a", 0.8808, 0.6152, 0.7571], ["C", "1a", 0.8953, 0.3773, 0.7379], ["C", "1a", 0.9394, 0.025, 0.4376], ["C", "1a", 0.9941, 0.7383, 0.7181], ["H", "1a", 0.0783, 0.5005, 0.3294], ["H", "1a", 0.2575, 0.079, 0.0597], ["H", "1a", 0.2831, 0.943, 0.3241], ["H", "1a", 0.2709, 0.0188, 0.7143], ["H", "1a", 0.3193, 0.4351, 0.5824], ["H", "1a", 0.3195, 0.8383, 0.6033], ["H", "1a", 0.4083, 0.8057, 0.1011], ["H", "1a", 0.3722, 0.4645, 0.946], ["H", "1a", 0.4883, 0.5239, 0.1795], ["H", "1a", 0.5568, 0.684, 0.8877], ["H", "1a", 0.5824, 0.2711, 0.8484], ["H", "1a", 0.6178, 0.0867, 0.1941], ["H", "1a", 0.7622, 0.3151, 0.1128], ["H", "1a", 0.7738, 0.3521, 0.4542], ["H", "1a", 0.7839, 0.0419, 0.9794], ["H", "1a", 0.8562, 0.9298, 0.4747], ["H", "1a", 0.8912, 0.7466, 0.3511], ["H", "1a", 0.902, 0.8263, 0.7562], ["H", "1a", 0.9258, 0.801, 0.9902], ["H", "1a", 0.9924, 0.2934, 0.6956], ["O", "1a", 0.0226, 0.7578, 0.2697], ["O", "1a", 0.071, 0.0597, 0.0879], ["O", "1a", 0.1195, 1.0013, 0.7893], ["O", "1a", 0.3098, 0.772, 0.0482], ["O", "1a", 0.3973, 0.0827, 0.8839], ["O", "1a", 0.4281, 0.256, 0.5866], ["O", "1a", 0.4806, 0.0245, 0.612], ["O", "1a", 0.6179, 0.8497, 0.1867], ["O", "1a", 0.6475, 0.5301, 0.444], ["O", "1a", 0.7015, 0.7371, 0.4653], ["N", "1a", 0.2228, 0.5187, 0.618], ["N", "1a", 0.8886, 0.2649, 0.4287]], "relaxed_in": "r²SCAN+rVV10", "starting_structure": "a measured one from the Crystallography Open Database"}, "ground_state": {"method": "r²SCAN+rVV10", "program": "our DFT code", "energy_above_hull_meV_per_atom": 198, "magnetic_order": "none"}, "notes_on_the_results": {"notes": ["What a shell has below the lowest energy that is counted, as in the 2s bands of N, O and F, is left out, so its count can be short. That limit may run through a band here, so the marks and centres of H 1s and N 2p may depend on it."]}, "run_times": {"this_property": ["Our DFT code, r²SCAN+rVV10 single point with density of states (56 atoms, 45 k-points, 360-point k-mesh for the density of states): 3.8 min on 16 vCPUs (AMD EPYC)."]}}